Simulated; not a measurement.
{"formula": "Li2Tl", "space_group": "Cmcm", "property": "orbital make-up of the electronic states", "method": {"name": "r²SCAN, with Löwdin's projections of the states", "program": "our DFT code", "known_error": "In our tests on 61 crystals, our DFT code and VASP agreed within 0.05 eV on a centre and 1 point on a share nine times in ten, but another choice of orbitals often changes a share by 10 to 60% of itself, and typically moves a centre by 0.1 eV, or by 0.3 for an early metal's d and 0.7 for a metal's p."}, "notes": ["Our DFT code projects the states on free atoms' orbitals, made orthogonal by Löwdin's method, and our own script averages over energy, so counts and shares are approximate.", "A shell's centre is the mean energy of the middle 80% of its filled states, over all its element's atoms, and its marks are the means around their 10% and 90% points. Its count includes its share of the bonds, so a formally empty shell has one too.", "Energies are from the Fermi level, and states are counted down to −17 eV. A shell may have gaps between its marks, so its centre is a mean and needn't be a level. Weight in a distant band can pull a mark far out, and the centre too.", "Densities of states are of both spins, and are converged to about 5%, except beside narrow peaks and in dips. Those at the Fermi level are averaged over about 0.1 eV, so beside a steep edge they take in its tail.", "The rest of the states lies in shells that aren't named, such as most elements' outer s, or in no orbital, as between the atoms. Most metals' empty p shells aren't projected on, so their neighbours' counts and shares take in part of that weight.", "These states are calculated without spin–orbit coupling, which would split Tl 6p."], "caution": "The crystal's structure or ground state is in some doubt; see the notes after the results.", "values": {"filled_shells": {"Tl 6s": {"electrons_per_atom": 1.5, "centre_eV": -6.6, "lower_mark_eV": -8.3, "upper_mark_eV": -3.4}, "Tl 6p": {"electrons_per_atom": 2.7, "centre_eV": -1.66, "lower_mark_eV": -5.1, "upper_mark_eV": -0.4}}, "states_at_the_fermi_level_per_eV_per_atom": 0.27, "mean_states_per_eV_per_atom_in_ranges_from_the_fermi_level": {"−1.5 to 0 eV": 0.38, "−0.3 to 0 eV": 0.29, "0 to 0.3 eV": 0.25, "0 to 1.5 eV": 0.19}, "shares_at_the_fermi_level_percent": {"Tl 6p": 81, "Tl 6s": 5, "the rest": 14}, "states_at_the_fermi_level_per_eV_per_atom_of_its_element": {"Tl 6s": 0.038, "Tl 6p": 0.66}}, "structure": {"cell": {"a": 4.724, "b": 10.07, "c": 4.78}, "sites": [["Li", "4c", 0, 0.0835, 0.25], ["Li", "4c", 0, 0.7424, 0.25], ["Tl", "4c", 0, 0.405, 0.25]], "relaxed_in": "r²SCAN", "starting_structure": "a calculated one from the Materials Project"}, "ground_state": {"method": "r²SCAN", "program": "our DFT code", "energy_above_hull_meV_per_atom": 0, "magnetic_order": "none"}, "notes_on_the_results": {"notes": ["Within 1.5 eV of the Fermi level the density of states, per eV and atom and averaged over about 0.1 eV, is highest (0.46) at −1.35 eV. It stays above half of that from −2.78 to +0.28 eV. Within 1.5 eV of the Fermi level it is lowest (0.14) at +1.00 eV.", "The remaining notes are on the crystal's structure and ground state.", "Learned potentials relaxed some other structures of this formula and put them higher, and DFT didn't calculate them, so one may still be lower."]}, "run_times": {"this_property": ["Our DFT code, r²SCAN single point with density of states (6 atoms, 8×8×8 k-mesh, 3,150-point k-mesh for the density of states): 7 s on 16 vCPUs (AMD EPYC)."]}}